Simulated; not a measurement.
{"formula": "Ru2TiSn", "space_group": "Fm-3m", "property": "surface energy and band edges", "of": {"face": "(1 1 0)", "termination": "Ru2TiSn, with Ru2TiSn at 2.21 Å beneath it as cut"}, "method": {"name": "r²SCAN on a slab, with HSE06 for the band edges that are marked so", "program": "dft", "known_error": "In our tests on ten faces, ionisation energies were on average 0.4 eV off in HSE06 and 0.8 in r²SCAN, and up to 1.1 and 1.7 too low (MgO), and seven faces' affinities 0.3 and 0.4 eV off on average, and up to 0.9 and 1.2; the surface energy is untested."}, "notes": ["The band edges given are the crystal's own.", "The surface stress is rough: in our test on one face of a metal, it went from 0.8 to 1.9 N/m with the mesh and the thickness.", "The cut breaks 14.5 Ru–Sn (2.71 Å), 14.5 Ru–Ti (2.71 Å) and 14.5 Ti–Sn (3.13 Å) bonds per nm², besides 14.5 Ru–Ru (3.13 Å) contacts, for the two new faces together.", "The slab is bare and stoichiometric. A learned potential (PET-OMat) chose its cut and starting positions, from which r²SCAN relaxed it, with its middle held. A reconstruction may have been missed.", "The values leave out spin–orbit coupling.", "The remaining notes are on the crystal's structure and ground state.", "In an intermetallic compound, boride, carbide or silicide of a transition metal, the gap in r²SCAN can be too wide as well as too narrow."], "caution": "Some of these results are doubtful; see the notes after them.", "values": {"surface_energy_J_per_m2": 2.21, "ionisation_energy_eV": 3.85, "electron_affinity_eV": 3.71, "ionisation_energy_hse06_eV": 3.9, "electron_affinity_hse06_eV": 3.23, "work_function_eV": 4.36, "gap_at_face_eV": 0.0, "tensile_surface_stress_averaged_over_directions_N_per_m": 3.0, "outer_atoms_move_out_from_slab_middle_A": {"Ru": -0.14, "Ti": -0.13, "Sn": 0.26}}, "structure": {"cell": {"a": 6.252}, "sites": [["Ru", "8c", 0.25, 0.25, 0.25], ["Ti", "4a", 0, 0, 0], ["Sn", "4b", 0.5, 0.5, 0.5]], "relaxed_in": "r²SCAN", "starting_structure": "a calculated one from the Materials Cloud three-dimensional crystals database, as copied in the data set Massive Atomic Diversity", "slab": {"atoms": 40, "thickness_A": 22.1, "surface_cell": {"a": 4.42, "b": 6.25, "gamma": 90.0}}}, "ground_state": {"method": "r²SCAN", "program": "dft", "energy_above_hull_meV_per_atom": 0, "magnetic_order": "none"}, "notes_on_the_results": {"notes": ["The face has states of its own at the Fermi level. Moments or a larger reconstruction could open a gap and lower the energy.", "In the slab's middle the Fermi level lies 0.5 eV under the crystal's gap. In a thick crystal, charge would pass between the face and the inside and bend the bands, so the ionisation energy and the affinity may be too low by about as much.", "The band edges in HSE06 rest on its gap for the crystal, of 0.67 eV. In our tests on eight semiconductors of Ru or Ir, HSE06's gaps were 0.3 eV wider than measured on average, and r²SCAN's were the nearer in six.", "HSE06 was run on a mesh that is coarse for a slab with no gap, so its band edges are less sure."]}, "run_times": {"this_property": ["The learned potential PET-OMat, first guess at the structure, which DFT may not use (4 atoms): 11 s on 4 vCPUs (Intel Xeon).", "The learned potential PET-OMat, screening and relaxations of candidate slabs, 3 runs (at most 128 atoms): from 24 s (1 face) to 77 s (8 faces) on 16 vCPUs, summing to 2.2 min.", "r²SCAN relaxation in a fixed cell, 17 runs (cell with vacuum): from 9 s (28 atoms, 20 k-points, 4 steps) to 4.7 min (48 atoms, 45 k-points, 7 steps) on 16 vCPUs, summing to 15 min.", "r²SCAN relaxation in a fixed cell (16 atoms, 25 k-points, cell with vacuum, 6 steps): 20 s on 4 vCPUs (AMD EPYC).", "r²SCAN single point, 18 runs: from 16 s (16 atoms, 169 k-points, cell with vacuum) to 4.3 min (48 atoms, 104 k-points, cell with vacuum) on 16 vCPUs, summing to 18 min.", "r²SCAN single point, 14 runs: from 8 s (4 atoms, 490 k-points) to 82 s (32 atoms, 15 k-points, cell with vacuum) on 4 vCPUs (AMD EPYC), summing to 6.9 min.", "HSE06 single point (4 atoms, 6×6×6 k-mesh): 5 s on 16 vCPUs (AMD EPYC).", "HSE06 single point with band energies (4 atoms, 6×6×6 k-mesh, bands at 2 k-points): 9 s on 16 vCPUs (Intel Xeon).", "r²SCAN single point with band energies, 2 runs (4 atoms, bands at 1 k-point): 4 s (6×6×6 k-mesh) and 5 s (7×7×7 k-mesh) on 4 vCPUs (AMD EPYC).", "HSE06 single point, 6 runs (cell with vacuum): from 51 s (16 atoms, 25 k-points) to 5.7 min (40 atoms, 16 k-points) on 16 vCPUs, summing to 15 min.", "Together these used 14 vCPU-hours.", "These runs were for 6 cuts of its faces together."]}}